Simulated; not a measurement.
{"formula": "Sr3TeSe2", "space_group": "Immm", "property": "Seebeck coefficient against doping and temperature", "of": {"carriers": "holes"}, "method": {"name": "Boltzmann equation at a constant relaxation time, on HSE06's bands with spin–orbit coupling, as our own script fitted them to its levels and r²SCAN's", "program": "The DFT code and BoltzTraP2 26.3.1", "known_error": "In our only tests with gaps over 1 eV in r²SCAN, on three oxides and TiCoSb, whose gaps reach 2.2 eV, it fell short of all 14 measured coefficients, typically by a third."}, "notes": ["BoltzTraP2 interpolated the bands from 317 k-points that symmetry leaves distinct, and misses further points near the edges by about 1 meV.", "Each mass is that of one parabolic band with as many holes and the same conductivity or Seebeck coefficient.", "The values without an axis are for grains of all orientations side by side.", "While one sign of carrier conducts, the coefficient depends on how the relaxation time changes with energy, and not on its length. The second set of values has scattering in proportion to the density of states, which in doped crystals missed measurements by more, nearly always falling short, and sometimes had the wrong sign.", "Doping only moves the Fermi level in the static crystal's bands, which is crude at 10²¹ per cm³. Phonon drag and polarons are left out, and whether the crystal can be so doped or so heated isn't calculated.", "The remaining notes are on the crystal's structure and ground state.", "The gap in r²SCAN+rVV10 is typically 20 to 30% too narrow, by our tests.", "With spin–orbit coupling a gap in r²SCAN+rVV10 is usually too narrow, so it needn't be nearer the real one than the gap without."], "caution": "The crystal's structure or ground state is in some doubt; see the notes after the results.", "structure": {"cell": {"a": 4.504, "b": 6.409, "c": 13.557}, "sites": [["Sr", "2a", 0, 0, 0], ["Sr", "4i", 0, 0, 0.3231], ["Te", "2d", 0.5, 0, 0.5], ["Se", "4j", 0.5, 0, 0.1651]], "relaxed_in": "r²SCAN+rVV10", "starting_structure": "a calculated one from the Alexandria database"}, "values": {"net_doping_per_cm3": [1e+18, 1e+19, 1e+20, 1e+21], "seebeck_coefficient_microvolt_per_K": {"300 K": [412, 225, 95, 34], "600 K": [537, 343, 176, 68], "900 K": [615, 418, 235, 98]}, "seebeck_coefficient_with_scattering_by_density_of_states_microvolt_per_K": {"300 K": [338, 154, 34, 0], "600 K": [444, 251, 89, 7], "900 K": [514, 317, 139, 23]}, "seebeck_coefficient_by_axis_microvolt_per_K": {"a": {"300 K": [408, 220, 84, 38], "600 K": [524, 330, 163, 76], "900 K": [605, 409, 229, 107]}, "b": {"300 K": [414, 229, 109, 36], "600 K": [554, 360, 193, 72], "900 K": [634, 437, 252, 107]}, "c": {"300 K": [420, 234, 106, 25], "600 K": [548, 354, 182, 46], "900 K": [615, 418, 230, 68]}}, "conductivity_over_relaxation_time_1e18_per_ohm_m_s": {"300 K": [0.052, 0.5, 4.1, 28], "600 K": [0.043, 0.42, 3.8, 27], "900 K": [0.036, 0.36, 3.4, 25]}, "conductivity_over_relaxation_time_by_axis_1e18_per_ohm_m_s": {"a": {"300 K": [0.087, 0.83, 6.2, 37], "600 K": [0.066, 0.64, 5.5, 36], "900 K": [0.053, 0.52, 4.8, 35]}, "b": {"300 K": [0.034, 0.33, 2.8, 26], "600 K": [0.03, 0.3, 2.8, 24], "900 K": [0.028, 0.28, 2.7, 23]}, "c": {"300 K": [0.036, 0.35, 3.1, 23], "600 K": [0.032, 0.31, 3.0, 20], "900 K": [0.028, 0.28, 2.6, 18]}}, "fermi_level_below_the_valence_band_top_eV": {"300 K": [-0.06, 0.01, 0.12, 0.36], "600 K": [-0.18, -0.06, 0.09, 0.35], "900 K": [-0.34, -0.16, 0.04, 0.32]}, "conductivity_mass_in_electron_masses": {"300 K": [0.54, 0.56, 0.69, 0.99], "600 K": [0.66, 0.67, 0.75, 1.0], "900 K": [0.78, 0.79, 0.84, 1.1]}, "seebeck_mass_in_electron_masses": {"300 K": [0.53, 0.55, 0.73, 1.1], "600 K": [0.7, 0.72, 0.83, 1.2], "900 K": [0.86, 0.86, 0.93, 1.2]}, "highest_power_factor_over_relaxation_time_1e10_W_per_m_K2_s": {"300 K": 4.3, "600 K": 14, "900 K": 25}, "doping_at_that_power_factor_per_cm3": {"300 K": 3e+20, "600 K": 4e+20, "900 K": 5e+20}, "seebeck_coefficient_at_that_power_factor_microvolt_per_K": {"300 K": 66, "600 K": 106, "900 K": 131}, "with_a_coefficient_of_at_least_100_microvolt_per_K": {"highest_power_factor_over_relaxation_time_1e10_W_per_m_K2_s": {"300 K": 3.6}, "doping_at_that_power_factor_per_cm3": {"300 K": 9e+19}, "seebeck_coefficient_at_that_power_factor_microvolt_per_K": {"300 K": 101}}, "gap_of_these_bands_eV": 2.49}, "ground_state": {"method": "r²SCAN+rVV10", "program": "dft", "energy_above_hull_meV_per_atom": 22, "magnetic_order": "none"}, "notes_on_the_results": {"notes": ["The bands are r²SCAN's, corrected by a fit to HSE06's own levels at 45 k-points. Near the edges the fit misses a point that is left out of it by about 2 meV, on average.", "The bands have a gap of 2.49 eV, against a gap of 2.14 eV in r²SCAN with spin–orbit coupling.", "Within 0.3 eV of their top, the valence bands have maxima at Γ (one valley) and at Γ (one valley, 0.14 eV lower).", "The highest power factor is sought among the dopings of 10¹⁷ to 10²¹ per cm³ that give the coefficient the carriers' own sign, and leave the Fermi level within 0.5 eV of the gap. At 300 K its coefficient is under 100 μV/K in size, so the carriers' own conduction of heat would leave a poor thermoelectric.", "The remaining notes are on the crystal's structure and ground state.", "Another structure of this formula, one from OQMD in space group P-3m1, lies 7 meV per atom below the crystal."]}, "run_times": {"this_property": ["r²SCAN single point, 2 runs (6 atoms): 6 s (48 k-points) and 11 s (192 k-points) on 4 vCPUs (AMD EPYC).", "r²SCAN single point with band energies, 3 runs (6 atoms, 48 k-points): from 7 s (bands at 10 k-points) to 10 s (bands at 32 k-points) on 4 vCPUs (AMD EPYC), summing to 25 s.", "r²SCAN+SOC single point with band energies, 3 runs (6 atoms, 48 k-points): from 13 s (bands at 42 k-points) to 46 s (bands at 175 k-points) on 16 vCPUs (Intel Xeon), summing to 1.7 min.", "r²SCAN+SOC single point with band energies, 3 runs (6 atoms, 48 k-points): from 14 s (bands at 11 k-points) to 23 s (bands at 2 k-points) on 4 vCPUs (Intel Xeon), summing to 51 s.", "Gaussian-process model of a hybrid's correction to the bands, 3 runs: 1 s each on 4 vCPUs (AMD EPYC), summing to 3 s.", "HSE06+SOC single point with band energies, 2 runs (6 atoms, 32 k-points, light settings): 91 s (bands at 19 k-points) and 2.9 min (bands at 15 k-points) on 16 vCPUs (Intel Xeon).", "BoltzTraP2, band interpolation and Boltzmann transport (6 atoms, 7 bands, 317 irreducible k-points): 4 s on 4 vCPUs (AMD EPYC).", "BoltzTraP2, band interpolation and search for valleys (6 atoms, 7 bands, 317 irreducible k-points): 2 s on 4 vCPUs (AMD EPYC).", "Together these used 1.8 vCPU-hours."]}}